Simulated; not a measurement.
{"formula": "W2Ga5", "space_group": "P4/mbm", "property": "plasma frequency and Fermi velocity", "method": {"name": "r²SCAN", "program": "The DFT code and BoltzTraP2 26.3.1", "known_error": "In our tests on 28 metals, its plasma frequencies missed the measured ones by 13% in the median and were mostly too high, most of all in the magnets Fe and FeSn, at 1.7 and 2.6 times the measured."}, "notes": ["BoltzTraP2 interpolated the bands from 1584 irreducible k-points. The sums over the Fermi surface are at 300 K, without spin–orbit coupling. The plasma frequency is Drude's, unscreened. All electrons are taken to have one mean free path λ, which isn't calculated. Correlations that make electrons heavier are left out."], "structure": {"cell": {"a": 9.075, "c": 2.706}, "sites": [["W", "4g", 0.1794, 0.6794, 0], ["Ga", "2c", 0, 0.5, 0.5], ["Ga", "8j", 0.0583, 0.1993, 0.5]], "relaxed_in": "r²SCAN", "starting_structure": "a calculated one from the Materials Project"}, "values": {"plasma_frequency_eV": 3.33, "rms_fermi_velocity_1e5_m_per_s": 4.04, "resistivity_times_mean_free_path_1e-16_ohm_m2": 19.8, "lowest_plasma_frequency_eV": 3.08, "highest_plasma_frequency_eV": 3.77, "resistivity_times_mean_free_path_along_best_axis_1e-16_ohm_m2": 17.6, "resistivity_times_mean_free_path_along_worst_axis_1e-16_ohm_m2": 21.2}, "ground_state": {"method": "r²SCAN", "program": "dft", "energy_above_hull_meV_per_atom": 125, "magnetic_order": "none"}, "notes_on_the_results": {"notes": ["The plasma frequency is 3.08 eV in the ab plane and 3.77 along c, with a root mean square of 3.33. On their own k-mesh, these sums have 0.41 states per eV and atom at the Fermi level.", "The resistivity times λ is 21.2 × 10⁻¹⁶ Ω m² in the ab plane and 17.6 along c, with a harmonic mean of 19.8."]}, "run_times": {"this_property": ["r²SCAN single point with band energies (14 atoms, 180 k-points, bands at 50 k-points): 21 s on 4 vCPUs (AMD EPYC).", "r²SCAN single point with band energies, 8 runs (14 atoms, 180 k-points): from 14 s (bands at 108 k-points) to 66 s (bands at 1,584 k-points) on 16 vCPUs (AMD EPYC), summing to 3.5 min.", "BoltzTraP2, band interpolation and Boltzmann transport, 5 runs (14 atoms): from 4 s (7 bands, 50 irreducible k-points) to 20 s (9 bands, 1,584 irreducible k-points) on 4 vCPUs (Intel Xeon), summing to 43 s.", "Together these used 60 vCPU-minutes."]}}